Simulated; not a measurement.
{"formula": "CsFePaN3", "space_group": "P2_1/m", "property": "magnetic ground state among collinear orders", "method": {"name": "r²SCAN", "program": "dft", "known_error": "On insulators without a U in our tests, it told rightly whether a magnet has a net moment or is an antiferromagnet in 124 of 135, missed measured ordered moments by 0.4 μB on average, and gave an order to 9 of 22 that really have none. Its competing phases and elements may have used any of our builds. Put on one zero, their energies agreed within 0.13 meV per atom in nine of ten, but about one magnetic run in fifty ended in another state."}, "notes": ["The moments are spins alone, and a site's is that within a sphere whose radius is about 0.4 of its atom's shortest bond.", "A label such as N1 counts that element's sites, in the structure's order.", "The values with spin–orbit coupling rest on a further run, with no atom moved and the spins started along c. All the others leave it out.", "Few compounds of Pa have been made, so a missing competing phase is likelier than usual."], "caution": "Some of these results are doubtful; see the notes after them.", "values": {"magnetic_order": "antiferromagnetic", "kind_of_order_is_decided_in_this_method": true, "net_moment_μB_per_formula_unit": 0.0, "site_moments_μB": {"Fe": [2.21, -2.21], "Pa": [0.05, -0.05], "N1": [0.05, -0.05]}, "with_spin_orbit": {"sizes_of_spin_moments_μB": {"Fe": 2.21}}, "without_it_on_the_same_k_points": {"sizes_of_spin_moments_μB": {"Fe": 2.21}}, "list_of_orders": [{"order": "spins opposed in all of the Fe–Fe pairs at 2.67 Å, none at 3.64 Å, all at 7.24 Å, none at 7.28 Å and none at 8.20 Å", "energy_meV_per_magnetic_atom": -100}, {"order": "spins opposed in all of the Fe–Fe pairs at 2.67 Å, none at 3.64 Å, none at 7.24 Å, none at 7.28 Å and none at 8.20 Å", "energy_meV_per_magnetic_atom": -100}, {"order": "the ground state's order (spins opposed in all of the Fe–Fe pairs at 2.67 Å, none at 3.64 Å, all at 7.24 Å, none at 7.28 Å and all at 8.20 Å)", "energy_meV_per_magnetic_atom": -100}, {"order": "spins opposed in all of the Fe–Fe pairs at 2.67 Å, none at 3.64 Å, none at 7.24 Å, none at 7.28 Å and all at 8.20 Å", "energy_meV_per_magnetic_atom": -100}, {"order": "spins opposed in half of the Fe–Fe pairs at 2.67 Å, all at 3.64 Å, half at 7.24 Å, none at 7.28 Å and half at 8.20 Å", "energy_meV_per_magnetic_atom": -52}, {"order": "parallel spins", "energy_meV_per_magnetic_atom": 0}]}, "structure": {"cell": {"a": 8.412, "b": 3.619, "c": 8.595, "beta": 109.73}, "sites": [["Cs", "2e", 0.2077, 0.25, 0.228], ["Fe", "2e", 0.0622, 0.25, 0.6117], ["Pa", "2e", 0.6625, 0.25, 0.149], ["N", "2e", 0.1694, 0.25, 0.8413], ["N", "2e", 0.515, 0.25, 0.8769], ["N", "2e", 0.8756, 0.25, 0.4156]], "relaxed_in": "r²SCAN", "starting_structure": "a calculated one from the Alexandria database"}, "ground_state": {"method": "r²SCAN", "program": "dft", "energy_above_hull_meV_per_atom": 36}, "notes_on_the_results": {"notes": ["By their coarse meshes of k-points, the list's energies can be several meV off.", "Spins are opposed in all of the Fe–Fe pairs at 2.59 Å and in none at 3.62 Å. The spins form alternating (001) layers, 1.8 to 6.3 Å apart. The pairs that N bridges at over 140° are Fe–N–Fe at 3.62 Å (141°), all parallel.", "This is the lowest state found from 15 collinear starts. The list's distances and energies, per Fe, are from rougher runs with fewer k-points, on the structure relaxed from parallel spins. With the two compared states relaxed and with the full k-points, this state lies 128 meV per Fe below parallel spins. The order that is lowest in the list has no final run to set against this one, so the pattern of the opposed spins is in doubt. The list leaves out further states, from −0.1 up. In the list, the state at 0 is a metal.", "Without a U, the gap in r²SCAN of a compound with moments on an open d shell can be several times too narrow."]}}